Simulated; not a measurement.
{"formula": "Zn4FeSe5", "space_group": "R3m", "property": "magnetic ordering temperature, exchange couplings and magnons", "method": {"name": "r²SCAN linear response, with a classical Monte Carlo", "program": "The DFT code and UppASD 6.0.2"}, "notes": ["These values belong to the calculated collinear order, which may well not be the real one, and another order would have others.", "The spins are turned slightly, with all the electrons free to relax, and the energy is mapped on E = −Σ J e·e over pairs of unit vectors, so a positive J favours parallel spins.", "The model leaves out anisotropy, which can hold a collinear order against a small gain.", "The Curie–Weiss temperature is much rougher than an ordering temperature, and can have the wrong sign where couplings compete.", "A coupling's neighbours are the number of such pairs that an atom of its first site has, on average.", "With the same couplings, quantum spins S would have mean-field and Curie–Weiss temperatures (S + 1)/S times as large as these classical ones.", "The remaining notes are on the crystal's structure and ground state.", "r²SCAN can choose the wrong magnetic order, or give one to a crystal that really has none."], "caution": "Some of these results are doubtful; see the notes after them.", "values": {"neel_temperature_K": null, "mean_field_temperature_K": null, "curie_weiss_temperature_K": -484, "model_keeps_the_order": false, "magnon_bandwidth_meV": null, "mean_spins_with_what_they_induce_μB": {"Fe": 3.82}, "chief_couplings": [{"pair": "Fe–Fe", "distance_Å": 4.0, "neighbours": 4, "spins": "opposed", "J_meV": -25.5}, {"pair": "Fe–Fe", "distance_Å": 4.0, "neighbours": 2, "spins": "parallel", "J_meV": -12.3}, {"pair": "Fe–Fe", "distance_Å": 6.93, "neighbours": 2, "spins": "parallel", "J_meV": 0.6}, {"pair": "Fe–Fe", "distance_Å": 6.93, "neighbours": 4, "spins": "half opposed", "J_meV": 0.1}, {"pair": "Fe–Fe", "distance_Å": 8.01, "neighbours": 2, "spins": "opposed", "J_meV": -0.17}, {"pair": "Fe–Fe", "distance_Å": 8.01, "neighbours": 2, "spins": "parallel", "J_meV": 0.1}, {"pair": "Fe–Fe", "distance_Å": 8.01, "neighbours": 2, "spins": "opposed", "J_meV": 0.01}]}, "structure": {"cell": {"a": 4.003, "c": 49.154}, "sites": [["Zn", "3a", 0, 0, 0], ["Zn", "3a", 0, 0, 0.2002], ["Zn", "3a", 0, 0, 0.3999], ["Zn", "3a", 0, 0, 0.6001], ["Fe", "3a", 0, 0, 0.7999], ["Se", "3a", 0, 0, 0.0499], ["Se", "3a", 0, 0, 0.2501], ["Se", "3a", 0, 0, 0.45], ["Se", "3a", 0, 0, 0.65], ["Se", "3a", 0, 0, 0.85]], "relaxed_in": "r²SCAN", "starting_structure": "a calculated one from the Alexandria database"}, "ground_state": {"method": "r²SCAN", "program": "dft", "energy_above_hull_meV_per_atom": 30, "magnetic_order": "antiferromagnetic", "kind_of_order_is_decided_in_this_method": false}, "notes_on_the_results": {"notes": ["In this calculation it is an insulator.", "All of one atom's couplings add up to: Fe +78.9 meV. In such a sum each counts as positive where it favours this order. The model fades them out between 7 and 14 Å, and each sum is of the faded ones, though the chief couplings are given whole. Pairs that the crystal's symmetry relates have different couplings in this order, which no Heisenberg model on a rigid lattice would give. One cause may be that the order strains the cell, so that the pairs' lengths differ from those listed by up to 0.09 Å. The couplings are therefore averaged for all but the magnons, and then add up to: Fe +42.8 meV. In the model, parallel spins lie 84 meV per spin above this order, with the structure held.", "Cooled in UppASD, the model ends in a spiral or canted state, 11 meV per spin below this order. That gain is 34.3% of the cooled state's energy. In that state the Fe–Fe pairs at 4.00 Å that are parallel in this order have a mean cosine of −0.50, and the Fe–Fe pairs at 4.00 Å that are opposed in this order have a mean cosine of −0.50.", "In a classical Monte Carlo (UppASD) the cooled state orders at 79 K, against 252 K in mean field. Since that state isn't the collinear order that was calculated, neither of its temperatures is given as a value. Couplings from small turns may not hold so far from the calculated order, so they suggest only that turning some spins would lower it. In one direction its order has next to no stiffness, since its layers or chains are hardly coupled or since couplings cancel, and a lone layer or chain of such spins never quite orders. So the Monte Carlo's figure is only an estimate: the temperature at which the order spreads across the finite sample that was simulated, or across one of its layers. Whether and where the real crystal orders would depend on its anisotropy and on quantum fluctuations, which are left out.", "The response is on a k-mesh of 35 points, with a smearing of 0.05 eV.", "For Cr, Mn, Fe and Ni, r²SCAN's couplings are usually too strong (judging by Alaei et al., arXiv:2504.15764). Classical spins order too low, which partly hides that in the temperature.", "The remaining notes are on the crystal's structure and ground state.", "The magnetic order is undecided, since the states that were compared may fill their orbitals differently.", "In its magnetic order, a distortion strains the crystal by up to 0.7% and shifts atoms by up to 0.06 Å, which is averaged out in the structure that is given.", "Without a U, the gap in r²SCAN of a compound with moments on an open d shell can be several times too narrow."]}, "run_times": {"this_property": ["r²SCAN single point (40 atoms, 20 k-points, spin-polarised, light settings): 52 s on 16 vCPUs (Intel Xeon).", "r²SCAN single point with exchange couplings (40 atoms, 35 k-points, spin-polarised): 6.6 min on 16 vCPUs (Intel Xeon).", "UppASD, classical Heisenberg Monte Carlo temperature scan with the model's ground state and spin waves (4 spins and 84 couplings per cell, supercells of some thousands of spins): 2.4 min on 2 vCPUs (AMD EPYC).", "Together these used 2.1 vCPU-hours."]}}